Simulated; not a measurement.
{"formula": "Sc3Pd2Cu", "space_group": "P-3m1", "property": "Bader charges", "method": {"name": "r²SCAN, with Bader's analysis of the density", "program": "our DFT code", "known_error": "In our tests on over 100 crystals, our DFT code's and VASP's mean charges of an element differed by 0.01 e in the median, and by about 0.3 e at most, in perchlorates, where our DFT code's match a calculation with all the electrons."}, "notes": ["Sites are numbered by element in the order of the structure's list, and are given only where an element's atoms differ by 0.05 e or more.", "A Bader charge is not an oxidation state: in a salt it's usually smaller, and in an alloy it also counts how the atoms share the space.", "Our own script averages the atoms' charges, and gives any maximum of the density on a bond between two like atoms of a non-metal or metalloid to those atoms.", "Electrons between the atoms, as in an electride, count as an atom's unless the density has a maximum there."], "values": {"mean_charges_e": {"Sc": 1.57, "Pd": -1.74, "Cu": -1.22}, "charges_of_unlike_sites_e": {"Pd1": -1.89, "Pd2": -1.6, "Pd3": -1.74}, "mean_basin_volumes_Å3": {"Sc": 11.1, "Pd": 25.6, "Cu": 21.0}}, "structure": {"cell": {"a": 4.633, "c": 11.362}, "sites": [["Sc", "2c", 0, 0, 0.2481], ["Sc", "2d", "1/3", "2/3", 0.0832], ["Sc", "2d", "1/3", "2/3", 0.5854], ["Pd", "1a", 0, 0, 0], ["Pd", "1b", 0, 0, 0.5], ["Pd", "2d", "1/3", "2/3", 0.3332], ["Cu", "2d", "1/3", "2/3", 0.8356]], "relaxed_in": "r²SCAN", "starting_structure": "a calculated one from the Alexandria database"}, "ground_state": {"method": "r²SCAN", "program": "our DFT code", "energy_above_hull_meV_per_atom": 2, "magnetic_order": "none"}, "run_times": {"this_property": ["Our DFT code, r²SCAN single point with Bader charges (12 atoms, 540 k-points): 68 s on 4 vCPUs (Intel Xeon)."]}}